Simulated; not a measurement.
{"material": "amorphous Hf₉₃Zr₇ oxide", "family": "amorphous high-κ oxides", "design": {"base": "Hf", "second": "Zr", "second_percent": 7, "third": null, "third_percent": 0, "fourth": null, "fourth_percent": 0, "nitrogen": 0}, "nominal_atomic_percent": {"Hf": 31.0, "O": 66.67, "Zr": 2.33}, "method": "One cell of this glass, which learned potentials quenched from the melt and DFT then relaxed. One cell's values scatter about the glass's. Springs kept the hot anions from pairing. So fast a quench leaves more disorder than a real glass has, and the composition may really crystallise or unmix. VASP then calculated the cells in r²SCAN+rVV10 at one k-point, without spin. A cell counts as relaxed if no force is over 0.15 eV/Å. A learned potential proposes how the ions follow a strain or a field, and directions in which it slides are pinned. That can leave one cell's modulus a fifth too high. The moduli are Voigt's averages, an upper bound. Neighbours are counted within 1.32 times the cation's usual distance to its three nearest anions, and their means are over the cations. The mean bond length averages each kind of bond's median. The formation energy is from the elements' crystals and molecules, whose runs had their own cutoff and k-meshes, with no correction. The electrons' responses are plain r²SCAN's. The spectrum is of independent electrons on a finer mesh, with the empty bands raised by HSE06's shift. Tauc's line is fitted where α is 30,000 to 200,000 per cm, and no gap is given where it ends well below the cells' lowest transitions. The index is at 633 nm, from ε∞ in a finite field, with that spectrum's dispersion.", "check_against_measurements": {"summary": "Against measurements on dense films and bulk glasses of oxides and oxynitrides, this method's mean error, and its root-mean-square error in a change, were: density 1% low and 5% (45 cases); Young's modulus 18% low and 21% (29 cases); index 1% high and 3% (34 cases); dielectric constant κ 3% low and 37% (76 cases); Tauc gap 13% low and 23% (31 cases, and 1 with no value). Over amorphous materials of all sorts, they were 1% high and 2% for 50 bond lengths, and 1% high and 13% for 53 coordination numbers. No formation energy or thermal conductivity was compared.", "properties": {"density": {"bar": "met", "least_change_taken_as_resolved": "12%"}, "Young's modulus": {"bar": "missed, with an error in a change of 21% (23% among films), against a bar of 11% and 64% for predicting no change", "least_change_taken_as_resolved": "26%"}, "refractive index": {"bar": "missed, with an error in a change of 4.1% among films, against a bar of 3.5% and 19% for predicting no change", "least_change_taken_as_resolved": "7%"}, "dielectric constant κ": {"bar": "missed, with an error in a change of 37% (45% among films), against a bar of 15% and 90% for predicting no change", "least_change_taken_as_resolved": "57%"}, "Tauc gap": {"bar": "missed, with an error in a change of 23%, against a bar of 9% and 39% for predicting no change", "least_change_taken_as_resolved": "26%"}, "mean bond length": {"bar": "missed, with an error in a change of 2.7% among films, against a bar of 2% and 22% for predicting no change", "least_change_taken_as_resolved": "4%"}, "mean coordination number": {"bar": "missed, with an error in a change of 13% (15% among films), against a bar of 10% and 69% for predicting no change", "least_change_taken_as_resolved": "17%"}}}, "atoms_in_the_cell": {"Hf": 31, "O": 66, "Zr": 2}, "density_g_per_cm3": 9.363, "youngs_modulus_gpa": 143.939, "mean_coordination": 6.485, "mean_bond_length_angstrom": 2.118, "formation_energy_ev_per_atom": -3.721, "static_dielectric_constant": 19.936, "refractive_index": 2.109, "tauc_gap_ev": 5.279, "bulk_modulus_gpa": 145.981, "shear_modulus_gpa": 53.883, "electronic_dielectric_constant": 4.318, "hse06_gap_between_levels_at_gamma_ev": 5.123, "failures": [], "structure_from_the_learned_potential": {"cubic_cell_side_angstrom": 10.659, "positions_angstrom": {"Hf": [[1.018, 8.085, 4.5], [9.667, 1.43, 10.007], [0.784, 6.468, 7.376], [8.878, 8.159, 6.026], [3.91, 8.988, 10.203], [4.494, 1.663, 7.324], [9.494, 8.869, 8.93], [6.004, 2.803, 10.038], [3.449, 4.302, 1.186], [0.319, 2.381, 2.561], [1.413, 10.049, 7.637], [2.594, 1.195, 10.447], [4.657, 1.134, 2.391], [10.578, 0.61, 5.133], [3.745, 10.033, 5.113], [5.983, 4.873, 3.256], [0.932, 6.977, 0.166], [8.973, 4.898, 1.781], [7.181, 1.092, 5.283], [4.09, 7.833, 2.355], [5.734, 8.075, 7.758], [9.284, 4.53, 8.816], [6.798, 6.546, 0.131], [7.861, 1.829, 2.111], [10.031, 9.488, 2.183], [2.978, 3.462, 4.339], [4.061, 5.507, 8.888], [7.156, 9.824, 0.197], [3.823, 6.588, 5.342], [1.475, 3.115, 7.478], [6.828, 8.499, 3.749]], "O": [[8.976, 0.4, 1.069], [5.697, 9.394, 9.363], [4.818, 8.464, 5.981], [5.363, 6.978, 3.837], [9.434, 7.093, 7.758], [0.115, 0.034, 9.135], [2.632, 5.409, 10.436], [7.365, 4.196, 4.674], [5.344, 0.42, 5.858], [5.171, 3.788, 8.288], [2.201, 7.486, 6.29], [2.009, 3.457, 2.396], [6.142, 6.417, 8.947], [7.568, 9.795, 5.09], [0.002, 4.466, 6.823], [2.768, 7.856, 0.815], [3.299, 10.651, 7.03], [0.78, 2.509, 4.633], [4.959, 6.12, 6.953], [7.93, 9.094, 2.175], [5.226, 4.713, 10.658], [10.111, 9.644, 6.886], [9.008, 1.488, 3.708], [7.962, 8.055, 10.244], [3.038, 8.196, 4.014], [0.934, 8.166, 8.637], [3.83, 7.553, 8.834], [4.054, 2.395, 0.629], [4.814, 4.649, 4.968], [2.394, 5.327, 4.584], [10.553, 2.966, 8.952], [5.062, 9.634, 3.258], [6.391, 1.395, 3.479], [2.604, 10.179, 9.372], [8.168, 4.576, 7.119], [9.924, 9.24, 4.316], [10.478, 6.867, 5.507], [7.333, 6.143, 2.157], [7.059, 3.65, 1.878], [2.406, 5.064, 7.752], [5.251, 1.291, 9.095], [7.691, 7.12, 4.857], [0.188, 5.745, 9.318], [3.706, 10.537, 1.04], [8.287, 10.551, 9.403], [7.969, 2.762, 9.567], [3.142, 2.835, 6.247], [9.469, 2.929, 1.21], [4.218, 5.805, 2.185], [9.825, 4.147, 3.455], [2.742, 2.297, 8.799], [10.646, 5.763, 1.335], [10.343, 8.617, 0.258], [1.583, 9.926, 5.338], [8.32, 5.258, 10.457], [6.261, 2.482, 6.501], [8.989, 1.863, 6.084], [7.577, 8.661, 7.526], [0.875, 1.607, 0.607], [6.37, 1.041, 0.888], [4.56, 3.319, 2.895], [0.867, 1.256, 6.88], [0.494, 0.392, 2.984], [3.409, 1.116, 3.915], [0.697, 8.02, 2.536], [5.551, 8.165, 0.928]], "Zr": [[6.248, 4.467, 6.548], [9.33, 3.751, 5.379]]}}, "structure_relaxed_by_dft": {"cubic_cell_side_angstrom": 10.629, "positions_angstrom": {"Hf": [[1.015, 8.038, 4.474], [9.65, 1.421, 9.979], [0.795, 6.429, 7.356], [8.858, 8.121, 6.016], [3.907, 8.97, 10.162], [4.483, 1.661, 7.305], [9.455, 8.848, 8.913], [5.991, 2.8, 10.029], [3.423, 4.296, 1.172], [0.314, 2.387, 2.566], [1.429, 9.968, 7.605], [2.578, 1.185, 10.413], [4.642, 1.135, 2.378], [10.546, 0.59, 5.139], [3.73, 10.018, 5.083], [5.964, 4.862, 3.239], [0.939, 6.971, 0.147], [8.954, 4.89, 1.762], [7.167, 1.098, 5.275], [4.063, 7.819, 2.336], [5.727, 8.061, 7.728], [9.27, 4.515, 8.779], [6.772, 6.518, 0.137], [7.834, 1.828, 2.113], [9.989, 9.457, 2.176], [2.978, 3.47, 4.324], [4.054, 5.496, 8.853], [7.129, 9.795, 0.208], [3.81, 6.585, 5.327], [1.468, 3.078, 7.449], [6.778, 8.484, 3.776]], "O": [[8.942, 0.396, 1.082], [5.688, 9.383, 9.328], [4.85, 8.451, 5.923], [5.334, 6.96, 3.814], [9.409, 7.048, 7.749], [0.124, 0.023, 9.101], [2.619, 5.408, 10.392], [7.334, 4.157, 4.645], [5.329, 0.429, 5.828], [5.16, 3.785, 8.266], [2.2, 7.51, 6.298], [2.004, 3.459, 2.402], [6.131, 6.401, 8.915], [7.571, 9.773, 5.096], [10.628, 4.439, 6.819], [2.761, 7.836, 0.794], [3.302, 10.608, 7.006], [0.757, 2.52, 4.653], [4.955, 6.124, 6.924], [7.892, 9.075, 2.197], [5.203, 4.713, 0.001], [10.099, 9.595, 6.856], [8.968, 1.534, 3.74], [7.934, 8.031, 10.224], [3.032, 8.179, 4.006], [0.937, 8.112, 8.647], [3.827, 7.54, 8.789], [4.033, 2.387, 0.623], [4.781, 4.649, 4.948], [2.359, 5.343, 4.571], [10.543, 2.95, 8.934], [5.035, 9.625, 3.243], [6.367, 1.391, 3.472], [2.599, 10.154, 9.33], [8.145, 4.554, 7.087], [9.896, 9.184, 4.295], [10.45, 6.825, 5.504], [7.316, 6.131, 2.158], [7.02, 3.642, 1.845], [2.413, 5.05, 7.702], [5.245, 1.29, 9.078], [7.635, 7.086, 4.878], [0.2, 5.71, 9.294], [3.69, 10.501, 1.025], [8.264, 10.526, 9.384], [7.955, 2.749, 9.548], [3.137, 2.822, 6.22], [9.44, 2.921, 1.21], [4.196, 5.794, 2.171], [9.807, 4.141, 3.435], [2.746, 2.3, 8.775], [10.626, 5.748, 1.323], [10.295, 8.597, 0.257], [1.577, 9.893, 5.301], [8.296, 5.244, 10.419], [6.245, 2.479, 6.488], [8.972, 1.838, 6.11], [7.58, 8.636, 7.534], [0.866, 1.597, 0.623], [6.345, 1.039, 0.891], [4.55, 3.314, 2.875], [0.892, 1.22, 6.868], [0.457, 0.399, 2.994], [3.382, 1.132, 3.9], [0.721, 8.004, 2.507], [5.536, 8.149, 0.921]], "Zr": [[6.232, 4.462, 6.525], [9.316, 3.717, 5.352]]}}, "run_times": ["melt and quench on the learned potential PET-MAD-S 1.6, 6 runs (99 to 102 atoms): 4,427 to 6,131 s each on 4 vCPUs (AMD EPYC).", "r²SCAN+rVV10 relaxation in VASP, 6 runs (99 to 102 atoms): 251 to 1,139 s each on 16 vCPUs (AMD EPYC, Intel Xeon).", "r²SCAN response to a field in VASP, 4 runs (99 to 102 atoms): 1,539 to 1,996 s each on 16 vCPUs (AMD EPYC, Intel Xeon).", "r²SCAN+rVV10 force constants in VASP, 4 runs (99 to 102 atoms): 534 to 603 s each on 16 vCPUs (AMD EPYC, Intel Xeon).", "r²SCAN+rVV10 elastic constants in VASP, 6 runs (99 to 102 atoms): 820 to 1,295 s each on 16 vCPUs (AMD EPYC, Intel Xeon).", "HSE06 levels in VASP, 4 runs (99 to 102 atoms): 173 to 233 s each on 16 vCPUs (AMD EPYC, Intel Xeon).", "r²SCAN optical spectrum in VASP, 4 runs (99 to 102 atoms): 512 to 530 s each on 16 vCPUs (AMD EPYC, Intel Xeon)."]}